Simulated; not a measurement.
{"formula": "CaGeO3", "space_group": "C2/c", "property": "effective masses", "method": {"name": "r²SCAN without spin–orbit coupling or phonons, as the bare bands' conductivity masses, averaged over each edge's carriers at 300 K", "program": "The DFT code and BoltzTraP2 26.3.1", "known_error": "We have no test on bands as narrow as its holes', whose masses depend strongly on the functional, and whose real carriers often hop as small polarons, while in our tests the electrons' masses of 12 semiconductors were 8% off HSE06's."}, "notes": ["A carrier's mass is the harmonic mean over directions.", "The distance to the next band is the least at one k-point, among the states within 0.1 eV of the edge.", "Coordinates of k are in the reciprocal axes of the conventional cell.", "The remaining notes are on the crystal's structure and ground state.", "The gap in r²SCAN is typically 20 to 30% too narrow, by our tests."], "structure": {"cell": {"a": 11.96, "b": 6.927, "c": 10.952, "beta": 110.77}, "sites": [["Ca", "4c", 0.25, 0.25, 0], ["Ca", "8f", 0.0858, 0.2445, 0.4993], ["Ge", "4e", 0, 0.854, 0.25], ["Ge", "8f", 0.1345, 0.4468, 0.2451], ["O", "4e", 0, 0.3375, 0.25], ["O", "8f", 0.0534, 0.0539, 0.9045], ["O", "8f", 0.1223, 0.2953, 0.7483], ["O", "8f", 0.1249, 0.4043, 0.0869], ["O", "8f", 0.233, 0.3988, 0.3985]], "relaxed_in": "r²SCAN", "starting_structure": "a calculated one from the Alexandria database"}, "values": {"electron_mass_mₑ": 0.46, "electron_masses_by_direction_mₑ": {"at 4° from the normal to the ab plane": 0.44, "at 4° from a": 0.47, "along b": 0.48}, "electron_density_of_states_mass_mₑ": 0.46, "effective_density_of_conduction_states_at_300_K_per_cm3": 7.7e+18, "conduction_bottom_at": "Γ", "distance_to_the_next_conduction_band_eV": 1.36, "hole_mass_mₑ": 3.3, "hole_masses_by_direction_mₑ": {"at 12° from [101]": 2.7, "along b": 3.7, "at 7° from [10−1]": 3.9}, "hole_density_of_states_mass_mₑ": 4.5, "effective_density_of_valence_states_at_300_K_per_cm3": 2.4e+20, "valence_top_at": "near k = (0.12, 0, 0.23)", "distance_to_the_next_valence_band_eV": 0.0}, "ground_state": {"method": "r²SCAN", "program": "dft", "energy_above_hull_meV_per_atom": 39, "magnetic_order": "none"}, "notes_on_the_results": {"notes": ["The remaining notes are on the crystal's structure and ground state.", "The crystal lies 39 meV per atom above another structure of this formula, one from the Materials Project in space group I4_1/a."]}, "run_times": {"this_property": ["r²SCAN single point with band energies, 6 runs (30 atoms, 24 k-points): from 12 s (bands at 37 k-points) to 1.7 min (bands at 320 k-points) on 16 vCPUs (AMD EPYC), summing to 4.7 min.", "r²SCAN single point with band energies (30 atoms, 24 k-points, bands at 1 k-point): 17 s on 4 vCPUs (AMD EPYC).", "BoltzTraP2, band interpolation and Boltzmann transport (30 atoms, 9 bands, 546 irreducible k-points): 18 s on 4 vCPUs (AMD EPYC).", "Together these used 78 vCPU-minutes."]}}